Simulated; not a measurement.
{"step": "cyclo[CH(SiI3)CHCHCHCH]* → (Cp)* + SiI3*", "abbreviations": {"Cp": "cyclopentadienyl, C5H5"}, "face": "C49-TiSi₂(021)", "about": "Part of a network of reactions for the thermal atomic layer deposition of TiSi2 on itself. The slab was cut from the crystal at rev-vdW-DF2's lattice (a = 3.537, b = 13.585, c = 3.572 Å), and is 8.6 Å thick, with its lowest 56% of atoms held and Si outermost. In rev-vdW-DF2 it had the lowest surface energy, by only 0.1%, of 34 endings of 9 low-index faces that aren't polar, each in its smallest cell, at chemical potentials midway between those of the film's equilibria with its two neighbouring solids. In rev-vdW-DF2's tests of this slab with Cl, CO and an adatom, a finer k-mesh than the energies' moved an energy of adsorption by up to 0.010 eV (0.7%), a wider cell (where the site was the same) by 0.01 eV (0.8%), and more held layers by 0.04 eV (3.3%), where the percentages are of those energies' mean size. By rev-vdW-DF2's static energies this ending would take up more Si even at the film's Si-poor limit, so a lone fragment here binds to a face that would probably be partly covered. The solid TiSi2 of a cycle's reactions is the usual form, against which this one's static energy is -0.015 eV an atom in rev-vdW-DF2. The film is taken to be this form of the crystal, though it may grow in another, or be amorphous.", "method": "Plane-wave PAW DFT in our DFT code. rev-vdW-DF2 made the structures and vibrations, from starts that learned potentials proposed, and r²SCAN+rVV10, optB88-vdW and RPBE are single points on those structures. optB88-vdW is close kin to rev-vdW-DF2, so their agreement shows little, and RPBE has no dispersion, so it binds large fragments too weakly. A star marks what is adsorbed. Each fragment is alone in its cell on a clean face, where a film that grows is crowded and rough. Energies are electronic, with no zero-point energy unless they say so. The slab is Ti30Si60, with its lowest 50 atoms held, in a cell of 1.36 nm² by 27.5 Å, with a dipole correction. Its k-mesh is 2×2 shifted for structures and 3×3 for energies, which are extrapolated from a Gaussian smearing of 0.2 eV. Each energy had a search for lower electronic states. rev-vdW-DF2's also tested for a magnet, and the other methods have spin only where it found one. Wavenumbers are with the slab held still, so by the reduced mass the stretch of a bond to one of its atoms is too low, by up to about half where that atom is much the lighter. Reactants and products are each at their lowest found, and apart, from runs that aren't among those timed here. For a metal complex that any cycle doses, a whole silane, H2, O2, O3 and N2O, that is only among the forms in which it lands from the gas. Free molecules and solids were relaxed in rev-vdW-DF2 too, in cells and meshes of their own, and each method has one cutoff for them and the slab. Atoms count as bonded within 1.22 times the sum of their covalent radii plus 0.1 Å, and hollows of different stacking aren't told apart.", "search": "The learned potential PET-MAD began 18 scans and 40 guesses with the bonds half made, and refined the lowest, which it also tried at 24 other places. Another learned potential climbed from 32 copies of the lowest tops. DFT tried 4 of the lowest paths, and a lower one may exist. Moves between sites and conformers are taken to be faster than the step. One calculator jumped between all these structures, which is the likely cause of any warning on its trajectory's energy.", "known_errors": ["Against 15 barriers of small molecules on Ru, Rh, Ir and NiAl, derived from measurements (three are those of functionals that match molecular beams, one of them RPBE), the mean absolute error was 0.41 eV (46% of the mean size) in rev-vdW-DF2, 0.50 (55%) in r²SCAN+rVV10, 0.35 (39%) in optB88-vdW and 0.16 (18%) in RPBE. On average rev-vdW-DF2 put the 7 from the gas 0.56 eV (77%) too low, the 5 splittings on the surface 0.29 eV (31%) too low and the 3 recombinations 0.28 eV (22%) too high. In rev-vdW-DF2, 29 differences between them of over 0.2 eV (0.87 on average) were 58% off, and 86% had the right sign. So rev-vdW-DF2 missed our pass mark (0.2 eV and 25%, with differences under 50% off and 85% right in sign). RPBE met it. Trends between faces are barely tested. No measured case had a halogen, a precursor or a large ligand, or was on Mo or a silicide.", "A random 162 steps were searched again on PET-MAD alone, about three times as hard and from another seed. In rev-vdW-DF2 its top was over 0.1 eV lower (about 14% of a typical barrier) in 24, and that much higher in 11. Only 10 of the lower ones were converged saddles that lead to the products, and those were at most 0.5 eV lower.", "As a test of the program alone, VASP made r²SCAN+rVV10 single points on the same structures for 1099 steps of smaller fragments without spin. Its barriers differed from our DFT code's by a mean 0.004 eV (0.6% of their mean size), and by at most 0.03."], "outcome": "The top is a saddle that was converged on DFT's forces, with a negative curvature along its mode. DFT relaxations from its two sides gave the structures before and after it. Those could stop at 0.05 eV/Å, so either may be a shelf and no true minimum.", "top_above_the_reactants_eV": {"rev-vdW-DF2": 0.95, "r²SCAN+rVV10": 1.25, "optB88-vdW": 0.99, "RPBE": 1.05, "range": "0.30 eV, 28% of their mean size (0.30 eV without RPBE)"}, "top_above_the_free_molecule_eV": {"rev-vdW-DF2": -0.41, "r²SCAN+rVV10": -0.28, "optB88-vdW": -0.43, "RPBE": 1.34, "range": "1.77 eV, 288% of their mean size (0.15 eV without RPBE)", "signs": "differ, but only by RPBE's"}, "rates": {"about": "By transition-state theory, at kT/h over the highest in free energy of the top and the two sides, with no tunnelling, diffusion or count of equivalent paths. Where two fragments meet, a constant is per site, and is to be multiplied by both coverages. The adsorbate's atoms vibrate harmonically on a rigid slab, with imaginary modes and those under 50 cm⁻¹ raised to that, which understates the entropy of what is loosely bound.", "°C": [200, 300, 400], "forward": {"rev-vdW-DF2_zero_point_change_to_the_top_eV": -0.06, "rev-vdW-DF2_prefactor_over_the_top_at_300_°C_per_s": "6.1e+13", "log10_rate_constant_per_s": {"rev-vdW-DF2": [4.1, 5.9, 7.2], "r²SCAN+rVV10": [1.0, 3.3, 4.9], "optB88-vdW": [3.7, 5.6, 6.9], "RPBE": [3.1, 5.1, 6.4], "range": [3.1, 2.6, 2.3], "range_without_RPBE": [3.1, 2.6, 2.3]}}, "backward": {"rev-vdW-DF2_zero_point_change_to_the_top_eV": -0.04, "rev-vdW-DF2_prefactor_over_the_top_at_300_°C_per_s": "7.6e+12", "log10_rate_constant_per_s": {"rev-vdW-DF2": [-4.8, -1.7, 0.5], "r²SCAN+rVV10": [-5.9, -2.6, -0.3], "optB88-vdW": [-3.5, -0.6, 1.4], "RPBE": [0.6, 2.7, 4.3], "range": [6.5, 5.3, 4.6], "range_without_RPBE": [2.4, 2.0, 1.7]}}, "from_the_gas": {"about": "Of an ideal gas that is trapped at every collision, and then either leaves or takes this step, on 15 sites a nm².", "collisions_per_site_and_s_at_10_Pa": [3700.0, 3400.0, 3100.0], "log10_chance_per_collision": {"rev-vdW-DF2": [-1.8, -2.4, -2.8], "r²SCAN+rVV10": [-3.2, -3.6, -3.8], "optB88-vdW": [-1.6, -2.3, -2.7], "RPBE": [-20.5, -17.8, -16.0], "range": [18.9, 15.5, 13.3], "range_without_RPBE": [1.6, 1.3, 1.1]}}}, "in_rev-vdW-DF2": {"apart": {"cyclo[CH(SiI3)CHCHCHCH]*": "C to 1 Si (×2)", "(Cp)*": "C to 1 Si", "SiI3*": "I to 1 Si and 1 Ti; Si to 1 Si and 1 Ti; I to 1 Si and 2 Ti"}, "along_the_path": {"before": {"eV_against_the_top_on_the_structures_mesh": -0.94, "parting_Si2–C5_Å": 1.9, "bonded": "C to 1 Si (×2)"}, "top": {"eV_against_the_top_on_the_structures_mesh": 0.0, "parting_Si2–C5_Å": 2.38, "bonded": "I to 1 Si and 1 Ti; C to 1 Si (×2)"}, "after": {"eV_against_the_top_on_the_structures_mesh": -0.41, "parting_Si2–C5_Å": 4.76, "bonded": "I to 1 Si and 1 Ti; C to 1 Si"}}, "at_the_top": {"bonds_to_the_slab_Å": {"I1–Si(s)": [2.69], "I1–Ti(s)": [3.11], "C7–Si(s)": [2.39], "C13–Si(s)": [2.02]}, "own_bonds_Å": {"I1–Si2": 2.92, "Si2–I3": 2.57, "Si2–I4": 2.56, "Si2–C5": 2.38, "C5–C7": 1.43, "C7–C9": 1.45, "C9–C11": 1.37, "C5–C13": 1.49, "C11–C13": 1.48}, "bader_charge_e": -0.91, "bader_charges_e": {"I1": -0.35, "Si2": 0.87, "I3": -0.39, "I4": -0.39, "C5": -0.16, "C7": -0.18, "C9": -0.03, "C11": -0.05, "C13": -0.49}, "work_function_eV": {"clean": 4.95, "with_it": 4.79}, "d_band_centre_of_the_bonded_atoms_when_clean_eV": 1.01, "largest_move_of_a_slab_atom_Å": 0.34, "wavenumbers_cm-1": "61i 15 20 24 38 44 59 68 81 85 103 141 147 183 224 251 272 312 519 601 740 760 789 830 874 896 909 962 1002 1019 1034 1086 1209 1244 1311 1348 1479 2940 3006 3083 3117 3135", "structure_Å": "I1 0.00 0.00 1.76; Si2 -2.15 -0.61 3.63; I3 -2.26 -3.14 3.21; I4 -0.78 -0.39 5.77; C5 -3.68 -0.06 1.88; H6 -3.05 -0.79 1.35; C7 -5.04 -0.35 2.22; H8 -5.36 -1.32 2.62; C9 -5.68 0.91 2.52; H10 -6.68 1.01 2.93; C11 -4.84 1.94 2.19; H12 -5.05 3.00 2.29; C13 -3.59 1.40 1.62; H14 -2.65 1.91 1.84; Ti(s) 0.70 1.20 -1.03; Si(s) -1.06 -0.92 -0.54; Si(s) -5.87 -0.97 0.06; Si(s) -3.78 1.45 -0.40"}}, "notes": ["cyclo[CH(SiI3)CHCHCHCH]* is taken as it lands from the gas, with no full bond from its Si to the slab. A form with one may be much lower, and may be the one in which it lands on another face.", "In RPBE the reactant lies above the free molecule at this structure, so that method's rates here mean little."], "notes_on_the_results": {"doubts": ["SiI3* moves an atom of the slab by 1.19 Å, so it doesn't simply lie on the face as that was cut."]}, "run_times": ["a search for a fragment's poses with the learned potential PET-MAD (104 atoms): 1,108 s on 16 vCPUs (Intel Xeon).", "a search for a step's saddles with the learned potential PET-MAD (104 atoms): 2,461 s on 16 vCPUs (AMD EPYC).", "rev-vdW-DF2 search for a saddle and its ends in our DFT code, with the learned potential PET-MAD choosing the steps, 2 runs (104 atoms): 1,017 to 1,802 s each on 16 vCPUs (AMD EPYC, Intel Xeon).", "rev-vdW-DF2 relaxation of a slab in our DFT code (90 atoms): 52 s on 16 vCPUs (Intel Xeon).", "rev-vdW-DF2 single point on a slab in our DFT code, with a search for lower electronic states, 3 runs (90 to 104 atoms): 22 to 431 s each on 16 vCPUs (AMD EPYC).", "r²SCAN+rVV10 single point on a slab in our DFT code, with a search for lower electronic states, 2 runs (90 to 104 atoms): 124 to 843 s each on 16 vCPUs (AMD EPYC, Intel Xeon).", "optB88-vdW single point on a slab in our DFT code, with a search for lower electronic states, 2 runs (90 to 104 atoms): 68 to 97 s each on 16 vCPUs (Intel Xeon).", "RPBE single point on a slab in our DFT code, with a search for lower electronic states, 2 runs (90 to 104 atoms): 38 to 65 s each on 16 vCPUs (AMD EPYC).", "searches for saddles and their ends with a learned potential, and not DFT (104 atoms): 32 s on one shared H100.", "rev-vdW-DF2 force constants of an adsorbate by finite differences in our DFT code, 3 runs (104 atoms): 518 to 2,423 s each on 16 vCPUs (AMD EPYC, Intel Xeon)."]}